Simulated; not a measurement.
{"fragment": "SiH2SiH2", "formula": "Si2H4", "face": "C54-TiSi₂(111)", "about": "Part of a network of reactions for the thermal atomic layer deposition of TiSi2 on itself. The slab was cut from the crystal at rev-vdW-DF2's lattice (a = 4.805, b = 8.267, c = 8.541 Å), and is 6.9 Å thick, with its lowest 42% of atoms held and Si outermost. In rev-vdW-DF2 it had the lowest surface energy of 26 endings of 9 low-index faces that aren't polar, each in its smallest cell, at chemical potentials midway between those of the film's equilibria with its two neighbouring solids. In rev-vdW-DF2's tests of this slab with Cl, CO and an adatom, a finer k-mesh than the energies' moved an energy of adsorption by up to 0.01 eV (1.1%), a wider cell (where the site was the same) by 0.006 eV (0.5%), and more held layers by 0.04 eV (3.5%), where the percentages are of those energies' mean size. The film is taken to be this form of the crystal, though it may grow in another, or be amorphous.", "method": "Plane-wave PAW DFT. rev-vdW-DF2 made the structures and vibrations, from starts that learned potentials proposed, and r²SCAN+rVV10, optB88-vdW and RPBE are single points on those structures. optB88-vdW is close kin to rev-vdW-DF2, so their agreement shows little, and RPBE has no dispersion, so it binds large fragments too weakly. A star marks what is adsorbed. Each fragment is alone in its cell on a clean face, where a film that grows is crowded and rough. Energies are electronic, with no zero-point energy unless they say so. The slab is Ti24Si48, with its lowest 30 atoms held, in a cell of 1.36 nm² by 22.5 Å, with a dipole correction. Its k-mesh is 2×2 shifted for structures and 3×3 for energies, which are extrapolated from a Gaussian smearing of 0.2 eV. Each energy had a search for lower electronic states. rev-vdW-DF2's also tested for a magnet, and the other methods have spin only where it found one. Free molecules and solids were relaxed in rev-vdW-DF2 too, in cells and meshes of their own, and each method has one cutoff for them and the slab. Atoms count as bonded within 1.22 times the sum of their covalent radii plus 0.1 Å, and hollows of different stacking aren't told apart. Wavenumbers are with the slab held still, so by the reduced mass the stretch of a bond to one of its atoms is too low, by up to about half where that atom is much the lighter.", "search": "The learned potential PET-MAD relaxed 40 starts, which were made by docking it at random sites. It then tried 16 changes to the lowest. Another learned potential relaxed 96 more starts. DFT relaxed 5 of the proposed structures.", "known_errors": ["Against 9 binding energies of H, O and small molecules on Ru, Rh and Ir, derived from measurements, the mean absolute error was 0.33 eV (29% of the mean size) in rev-vdW-DF2, 0.49 (43%) in r²SCAN+rVV10, 0.33 (29%) in optB88-vdW and 0.29 (25%) in RPBE. In rev-vdW-DF2, all of them were too strong. RPBE's error is mostly that of NH₃ and two alkanes, which it binds too weakly or not at all. In rev-vdW-DF2, 7 differences between them of over 0.2 eV (0.61 on average) were 25% off, and 100% had the right sign. So rev-vdW-DF2 missed our pass mark (0.2 eV and 25%, with differences under 50% off and 85% right in sign). Trends between faces are barely tested. No measured case had a halogen, a precursor or a large ligand, or was on Mo or a compound.", "A random 75 early fragments were searched again, about three times as hard and from another seed. In rev-vdW-DF2 that found a state over 0.1 eV lower (3% of a mean formation energy) in 6 of them, by at most 0.8 eV. The larger ones among them had had about 50 to 65 starts on PET-MAD, where later ones have 112."], "first_starts_that_became_something_else_on_PET-MAD": {"SiH2SiH* + H*": 1}, "formation_energy_eV": {"reaction": "2 SiH4(g) → SiH2SiH2* + 2 H2(g)", "rev-vdW-DF2": -0.56, "r²SCAN+rVV10": -0.49, "optB88-vdW": -0.42, "RPBE": 0.2, "range": "0.76 eV, 182% of their mean size (0.14 eV without RPBE)", "signs": "differ, but only by RPBE's"}, "in_rev-vdW-DF2": {"bonded": "Si to 1 Si and 1 Ti (×2)", "bonds_to_the_slab_Å": {"Si1–Si(s)": [2.47], "Si1–Ti(s)": [2.71], "Si4–Si(s)": [2.47], "Si4–Ti(s)": [2.75]}, "own_bonds_Å": {"Si1–H2": 1.5, "Si1–H3": 1.5, "Si1–Si4": 2.39, "Si4–H5": 1.5, "Si4–H6": 1.51}, "bader_charge_e": -0.17, "bader_charges_e": {"Si1": 1.17, "H2": -0.63, "H3": -0.64, "Si4": 1.19, "H5": -0.64, "H6": -0.62}, "work_function_eV": {"clean": 4.68, "with_it": 4.69}, "d_band_centre_of_the_bonded_atoms_when_clean_eV": 1.13, "largest_move_of_a_slab_atom_Å": 0.18, "wavenumbers_cm-1": "91 106 119 218 276 357 462 476 505 514 539 582 878 893 2060 2083 2092 2111", "poses_and_their_eV_above_it_on_the_structures_mesh": [["Si to 1 Si and 1 Ti (×2)", 0.0], ["Si to 1 Si and 1 Ti; Si to 2 Si and 1 Ti; H to 1 Ti", 0.07], ["Si to 1 Si and 1 Ti (×2)", 0.13], ["Si to 1 Si; Si to 1 Si and 1 Ti; H to 1 Ti", 0.22], ["Si to 2 Si and 2 Ti (×2); H to 1 Ti (×2)", 0.38]], "structure_Å": "Si1 0.00 0.00 1.56; H2 -0.49 -1.18 2.35; H3 1.20 0.60 2.23; Si4 -1.77 1.61 1.57; H5 -3.01 1.09 2.23; H6 -1.18 2.73 2.40; Ti(s) -0.97 0.67 -0.88; Si(s) 0.92 -0.92 -0.54; Si(s) -2.18 2.89 -0.50"}, "run_times": ["a search for a fragment's poses with the learned potential PET-MAD (78 atoms): 149 s on 16 vCPUs (AMD EPYC).", "relaxations with a learned potential, and not DFT (78 atoms): 13 s on one shared H100.", "rev-vdW-DF2 relaxation of a slab, 6 runs (72 to 78 atoms): 25 to 119 s each on 16 vCPUs (AMD EPYC).", "rev-vdW-DF2 single point on a slab, with a search for lower electronic states, 4 runs (72 to 78 atoms): 15 to 331 s each on 16 vCPUs (AMD EPYC).", "r²SCAN+rVV10 single point on a slab, with a search for lower electronic states, 2 runs (72 to 78 atoms): 68 to 131 s each on 16 vCPUs (AMD EPYC).", "optB88-vdW single point on a slab, with a search for lower electronic states, 2 runs (72 to 78 atoms): 23 to 35 s each on 16 vCPUs (AMD EPYC).", "RPBE single point on a slab, with a search for lower electronic states, 2 runs (72 to 78 atoms): 31 to 35 s each on 16 vCPUs (AMD EPYC).", "rev-vdW-DF2 force constants of an adsorbate by finite differences in the DFT code (78 atoms): 524 s on 16 vCPUs (AMD EPYC)."]}